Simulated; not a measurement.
{"formula": "Cr4InAlC2", "space_group": "P-6m2", "property": "magnetic moments under pressure", "method": {"name": "r²SCAN, from cells of slightly less and more volume with the shape and atoms relaxed, at 0 K", "program": "dft", "known_error": "In our tests of r²SCAN on three strongly magnetic metals, the net moment's fall with pressure was within 12% of the measured one in two of them, but three times too small in YFe₂, and in 29 crystals whose d ln m/d ln V was 1 or more, another meta-GGA found no magnetic order in half, and typically differed by a factor of two in the rest."}, "notes": ["r²SCAN can give V, Cr or Mn moments that are too large, or that the real metal lacks, and may then make it far too soft. In one test, on ten metals in which a third or more of the atoms were of those elements and had at least 1 μB, three bulk moduli were 24 to 43% below the measured ones, and the rest within 18%.", "The remaining notes are on the crystal's structure and ground state.", "r²SCAN puts the magnetic metals Cr, Fe and Co too low in energy beside many of their compounds, so one that has been made can seem unstable, most of all where that element is among its competing phases.", "r²SCAN can give a metal moments that are too large, or that the real one lacks, and can choose the wrong order."], "structure": {"cell": {"a": 3.004, "c": 12.96}, "sites": [["Cr", "2g", 0, 0, 0.3365], ["Cr", "2h", "1/3", "2/3", 0.1793], ["In", "1a", 0, 0, 0], ["Al", "1d", "1/3", "2/3", 0.5], ["C", "2i", "2/3", "1/3", 0.2571]], "relaxed_in": "r²SCAN", "starting_structure": "a calculated one from the Open Quantum Materials Database"}, "values": {"log_moment_slope_with_log_volume": 1.48, "hydrostatic_bulk_modulus_GPa": 122}, "ground_state": {"method": "r²SCAN", "program": "dft", "energy_above_hull_meV_per_atom": 30, "magnetic_order": "ferrimagnetic"}, "notes_on_the_results": {"notes": ["With 2% less and more volume (steps of 0.02 in ln V), and the shape and atoms relaxed, in the same magnetic order, the pressure changes by +2.52 and −2.36 GPa, which is a bulk modulus of 122 GPa. Each 1% of volume changes a by 0.32% and c by 0.36%.", "The integral of the spin density's size, which is 1.22 μB per atom, changes by −3.10% when squeezed and by +2.81% when stretched, so d ln m/d ln V is 1.48. The net moment changes by −0.090 and +0.064 μB per formula unit."]}, "run_times": {"this_property": ["r²SCAN relaxation in a fixed cell, 5 runs (8 atoms, 1,024 k-points, spin-polarised): from 25 s to 34 s (both of those: 3 steps) on 16 vCPUs (Intel Xeon), summing to 2.3 min."]}}